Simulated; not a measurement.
{"formula": "Ni2NbSn", "space_group": "Fm-3m", "property": "relaxed structure and ground state", "method": {"name": "PBE", "program": "dft", "in_general": "The crystal is relaxed with density functional theory in a plane-wave PAW code, using PBE, a GGA functional, with spin. DFT starts from a learned potential's guess (PET-MAD or PET-OMat) where that lies near the starting structure, and from the starting structure too where the guess goes far. A few collinear magnetic orders are tried wherever a moment survives, and the relaxation keeps the starting symmetry unless such an order lowers it. All this is at 0 K, for perfectly ordered crystals, without zero-point energy, spin–orbit coupling, a Hubbard U or long-range dispersion forces."}, "values": {"volume_Å3_per_atom": 14.9, "density_g_per_cm3": 9.17, "formation_energy_eV_per_atom": -0.197, "band_gap_eV": 0.0, "magnetic_order": "none"}, "structure": {"cell": {"a": 6.2}, "sites": [["Ni", "8c", 0.25, 0.25, 0.25], ["Nb", "4a", 0, 0, 0], ["Sn", "4b", 0.5, 0.5, 0.5]], "relaxed_in": "PBE", "starting_structure": "a measured one from the Crystallography Open Database", "before_relaxation": {"space_group": "Fm-3m", "cell": {"a": 6.179}, "sites": [["Ni", "8c", 0.25, 0.25, 0.25], ["Nb", "4a", 0, 0, 0], ["Sn", "4b", 0.5, 0.5, 0.5]]}}, "measured": ["Measured at an unlisted temperature: a = 6.179 Å (Wernick et al., Materials Letters 2, 90, 1983; COD 1539316). The relaxed volume is 1.0% larger."], "notes_on_the_results": {"notes": ["Relaxed Ni₂NbSn: space group Fm-3m, 4 atoms in the primitive cell, 14.90 Å³ per atom, 9.17 g/cm³", "Neighbours: Ni has 4 Sn at 2.68 Å, 4 Nb at 2.68 Å and 6 Ni at 3.10 Å. Nb has 8 Ni at 2.68 Å and 6 Sn at 3.10 Å. Sn has 8 Ni at 2.68 Å and 6 Nb at 3.10 Å.", "Formation energy: −0.197 eV per atom, from ferromagnetic fcc Ni (space group Fm-3m), bcc Nb (space group Im-3m) and grey Sn (space group Fd-3m).", "Magnetism: no moments. No lower state came from starting with parallel or opposed spins.", "Band gap (PBE): none, so it is a metal. The density of states at the Fermi level, averaged over about 0.1 eV, is 0.60 per eV per atom."]}, "run_times": {"this_calculation": ["PBE single point, 7 runs: from 4 s (4 atoms, 8×8×8 k-mesh, spin-polarised, light settings) to 16 s (8 atoms, 256 k-points, spin-polarised, light settings) on 4 vCPUs (Intel Xeon), summing to 53 s.", "PBE relaxation, 2 runs (4 atoms): 8 s (9×9×9 k-mesh, 5 steps) and 9 s (15×15×15 k-mesh, 4 steps) on 4 vCPUs (Intel Xeon).", "PBE single point with band energies (4 atoms, 9×9×9 k-mesh, bands at 132 k-points): 6 s on 4 vCPUs (Intel Xeon).", "Together these used 5.1 vCPU-minutes."]}}